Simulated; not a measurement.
{"formula": "Ti2MoAl2", "space_group": "C2/m", "property": "Bader charges", "method": {"name": "r²SCAN, with Bader's analysis of the density", "program": "our DFT code", "known_error": "In our tests on over 100 crystals, our DFT code's and VASP's mean charges of an element differed by 0.01 e in the median, and by about 0.3 e at most, in perchlorates, where our DFT code's match a calculation with all the electrons."}, "notes": ["A Bader charge is not an oxidation state: in a salt it's usually smaller, and in an alloy it also counts how the atoms share the space.", "Our own script averages the atoms' charges, and gives any maximum of the density on a bond between two like atoms of a non-metal or metalloid to those atoms.", "Electrons between the atoms, as in an electride, count as an atom's unless the density has a maximum there."], "structure": {"cell": {"a": 12.92, "b": 4.425, "c": 2.835, "beta": 101.48}, "sites": [["Ti", "4i", 0.3973, 0, 0.1536], ["Mo", "2a", 0, 0, 0], ["Al", "4i", 0.1937, 0, 0.4929]], "relaxed_in": "r²SCAN", "starting_structure": "a calculated one from the Alexandria database"}, "values": {"mean_charges_e": {"Ti": 0.95, "Mo": -1.48, "Al": -0.21}, "mean_basin_volumes_Å3": {"Ti": 11.9, "Mo": 22.9, "Al": 16.4}}, "ground_state": {"method": "r²SCAN", "program": "our DFT code", "energy_above_hull_meV_per_atom": 85, "magnetic_order": "none"}, "run_times": {"this_property": ["Our DFT code, r²SCAN single point with Bader charges (5 atoms, 1,152 k-points): 26 s on 4 vCPUs (AMD EPYC)."]}}